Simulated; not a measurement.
{"material": "Cu on ZnTe(001)", "family": "semiconductors under one contact", "design": {"semiconductor": "ZnTe", "face": "(001)", "contact": "Cu"}, "name": "Cu on ZnTe(001)", "semiconductor": "ZnTe", "semiconductor_face": "(001)", "contact": "Cu", "contact_structure": "fcc", "contact_space_group": "Fm-3m", "spin": "none, so any magnetic order is left out", "terminating_element": null, "segregated_element": null, "method": "Periodic cells of alternating semiconductor and contact, each with two interfaces and its own orientation of the contact, which takes the strain. The learned potential PET-MAD chose each cell's endings and arrangement. Our DFT code then relaxed all but the semiconductor's middle in r²SCAN (PAW, 480 eV). A barrier joins r²SCAN's Fermi level to the bulk's HSE06 band edges through the electrostatic potential in that middle, with spin–orbit coupling in the valence edge. It and the interface energy are means of the cell's two interfaces. The interface energy is against the bulk semiconductor and the strained contact, whose strain energy is the learned potential's, at the chemical potentials given, which are in the middle of any range that is left free, and against the pure element for any added atoms. That with no reservoir has each cell at the potentials that favour it least, of those that the two crystals allow. A relaxation has settled once its forces are under 0.12 eV/Å and the next step promises under 0.03 eV, or once they are under 0.35 eV/Å and two steps have gained under 0.03 eV.", "check_against_measurements": {"summary": "The calculated electron barriers were compared with 84 published values, for cleanly laid metals and a few silicides on 16 semiconductors, and their difference between two semiconductors under one contact was 0.42 eV off (root mean square), or 0.38 eV without two partly finished cases. Diamond, SiC, GaN and ZnO were then set aside, as their barriers had been 0.6 to 1.2 eV off in separate checks of changing the contact, and on the other eleven it was 0.30 eV off, against 0.58 eV for predicting none, with barriers that were 0.16 eV too low on average, and nearly 0.4 eV on ZnS, ZnTe and CdTe. The difference between two contacts on one III–V crystal was worse than predicting none, and so was that between two nitrides or other such compounds on Si or Ge. On Ge, counting a later comparison, six of the seven contacts that were calculated under 0.35 eV measure 0.49 to 0.60. The ordered alloys, InAs, GaSb, AlSb, AlP, BP, BAs, BeTe, CdSe, the polar faces of CdS, compound contacts on any of these but Si and Ge, hole barriers, interface energies and the effect of changing the face are unchecked.", "properties": {"electron barrier": {"bar": "missed, with an error in a change of 0.42 eV, against a bar of 0.40 and 1.50 for predicting no change, once two partly finished cases are counted", "least_change_taken_as_resolved": "0.45 eV"}}, "failed": {"a barrier's change between two contacts on one III–V crystal": "an error in a change of 0.22 eV, against a bar of 0.40 and 0.17 for predicting no change", "a barrier's change between two nitrides or other such compounds on Si or Ge": "an error in a change of 0.36 eV, against a bar of 0.40 and 0.26 for predicting no change"}}, "notes": ["every interface is clean and at 0 K; the search lets the outer 3 to 4 Å of each crystal mix, which for a reactive metal can take up most or all of the contact, as that may be only 11 Å thick", "the search is short and can miss the lowest arrangement, and the barriers have no image lowering or band bending", "the k-mesh is shifted to leave out the zone's centre, so states at a band's very edge aren't sampled; a negative barrier means that the Fermi level lies in the band, and its size is rough", "VASP supplied the band edges' small steps from the k-mesh to the true extrema, and the spin–orbit shift"], "caution": "Some of these results are doubtful; see the notes after them.", "electron_barrier_eV": 1.02, "hole_barrier_eV": 0.93, "hse06_band_gap_eV": 1.96, "interface_energy_J_per_m2": 1.06, "interface_energy_with_no_reservoir_J_per_m2": 1.3, "values_are": "means over the cells", "cells_without_a_result": 0, "barrier_standard_error_eV": 0.08, "barrier_standard_error_is": "from the 0.14 eV by which such a contact's cells usually scatter", "chemical_potentials_against_the_elements_eV": {"Zn": -0.57, "Te": -0.57, "Cu": 0.0}, "cells": [{"contact_face": "(111)", "contact_strains_percent": [2.6, -1.3], "area_angstrom2": 112.2, "formula": "Cu140Te48Zn42", "electron_barrier_eV": 1.1, "hole_barrier_eV": 0.86, "interface_energy_J_per_m2": 0.99, "k_mesh": [4, 2, 1], "largest_force_eV_per_angstrom": 0.029, "relaxation_settled": true, "thickest_mixed_layer_angstrom": 0.0, "contact_atoms": 140, "contact_atoms_over_3.6_angstrom_from_the_semiconductors": 100, "structure_from_the_learned_potential": {"lattice_angstrom": [[8.647, 0.0, 0.0], [0.0, 12.971, 0.0], [1.805, -3.17, 38.138]], "species": ["Cu", "Cu", "Cu", "Cu", "Cu", "Cu", "Cu", "Cu", "Cu", "Cu", "Cu", "Cu", "Cu", "Cu", "Cu", "Cu", "Cu", "Cu", "Cu", "Cu", "Cu", "Cu", "Cu", "Cu", "Cu", "Cu", "Cu", "Cu", "Cu", "Cu", "Cu", "Cu", "Cu", "Cu", "Cu", "Cu", "Cu", "Cu", "Cu", "Cu", "Te", "Te", "Te", "Te", "Te", "Te", "Zn", "Zn", "Zn", "Zn", "Zn", "Zn", "Te", "Te", "Te", "Te", "Te", "Te", "Zn", "Zn", "Zn", "Zn", "Zn", "Zn", "Te", "Te", "Te", "Te", "Te", "Te", "Zn", "Zn", "Zn", "Zn", "Zn", "Zn", "Te", "Te", "Te", "Te", "Te", "Te", "Zn", "Zn", "Zn", "Zn", "Zn", "Zn", "Te", "Te", "Te", "Te", "Te", "Te", "Zn", "Zn", "Zn", "Zn", "Zn", "Zn", "Te", "Te", "Te", "Te", "Te", "Te", "Zn", "Zn", "Zn", "Zn", "Zn", "Zn", "Te", "Te", "Te", "Te", "Te", "Te", "Zn", "Zn", "Zn", "Zn", "Zn", "Zn", "Te", "Te", "Te", "Te", "Te", "Te", "Cu", "Cu", "Cu", "Cu", "Cu", "Cu", "Cu", "Cu", "Cu", "Cu", "Cu", "Cu", "Cu", "Cu", "Cu", "Cu", "Cu", "Cu", "Cu", "Cu", "Cu", "Cu", "Cu", "Cu", "Cu", "Cu", "Cu", "Cu", "Cu", "Cu", "Cu", "Cu", "Cu", "Cu", "Cu", "Cu", "Cu", "Cu", "Cu", "Cu", "Cu", "Cu", "Cu", "Cu", "Cu", "Cu", "Cu", "Cu", "Cu", "Cu", "Cu", "Cu", "Cu", "Cu", "Cu", "Cu", "Cu", "Cu", "Cu", "Cu", "Cu", "Cu", "Cu", "Cu", "Cu", "Cu", "Cu", "Cu", "Cu", "Cu", "Cu", "Cu", "Cu", "Cu", "Cu", "Cu", "Cu", "Cu", "Cu", "Cu", "Cu", "Cu", "Cu", "Cu", "Cu", "Cu", "Cu", "Cu", "Cu", "Cu", "Cu", "Cu", "Cu", "Cu", "Cu", "Cu", "Cu", "Cu", "Cu", "Cu"], "cartesian_positions_angstrom": [[6.976, 12.144, -14.24], [2.652, 12.144, -14.24], [6.972, 4.369, -14.208], [6.975, 9.563, -14.234], [2.648, 4.369, -14.208], [2.652, 9.563, -14.234], [2.644, 1.786, -14.201], [6.968, 1.785, -14.201], [2.647, 6.95, -14.196], [0.489, 8.253, -14.196], [6.97, 6.95, -14.196], [4.812, 0.482, -14.198], [0.488, 0.482, -14.198], [4.812, 8.253, -14.196], [0.484, 10.851, -14.184], [4.808, 10.851, -14.184], [4.804, 3.05, -14.14], [0.48, 3.05, -14.141], [0.48, 5.686, -14.138], [4.803, 5.686, -14.138], [7.661, 8.263, -12.217], [3.337, 0.482, -12.218], [3.337, 8.263, -12.217], [7.66, 0.482, -12.219], [5.46, 4.369, -12.184], [1.153, 12.116, -12.196], [5.477, 12.116, -12.196], [1.136, 4.368, -12.184], [1.157, 9.594, -12.185], [5.481, 9.594, -12.185], [3.311, 3.051, -12.133], [7.634, 3.051, -12.133], [7.627, 10.86, -12.166], [3.304, 10.86, -12.166], [7.63, 5.68, -12.122], [3.307, 5.68, -12.121], [1.171, 6.975, -12.09], [5.494, 6.975, -12.09], [1.175, 1.754, -12.09], [5.499, 1.755, -12.09], [2.019, 8.569, -9.954], [6.343, 8.569, -9.954], [2.055, 0.083, -9.954], [6.379, 0.082, -9.954], [6.754, 4.331, -9.934], [2.43, 4.332, -9.935], [4.194, 8.636, -8.414], [4.226, 0.012, -8.414], [8.518, 8.636, -8.414], [8.55, 0.013, -8.414], [0.248, 4.327, -8.397], [4.571, 4.327, -8.397], [4.339, 2.166, -6.882], [4.336, 6.486, -6.88], [4.298, 10.81, -6.906], [0.015, 2.166, -6.882], [0.012, 6.486, -6.88], [8.622, 10.81, -6.906], [6.486, 10.809, -5.35], [6.486, 2.162, -5.35], [6.486, 6.486, -5.35], [2.162, 10.809, -5.35], [2.162, 2.162, -5.35], [2.162, 6.486, -5.35], [6.486, 12.971, -3.822], [6.486, 4.324, -3.822], [6.486, 8.647, -3.822], [2.162, 12.971, -3.822], [2.162, 4.324, -3.822], [2.162, 8.647, -3.822], [0.0, 8.647, -2.293], [0.0, 0.0, -2.293], [0.0, 4.324, -2.293], [4.324, 8.647, -2.293], [4.324, 0.0, -2.293], [4.324, 4.324, -2.293], [0.0, 10.809, -0.764], [0.0, 2.162, -0.764], [0.0, 6.486, -0.764], [4.324, 10.809, -0.764], [4.324, 2.162, -0.764], [4.324, 6.486, -0.764], [2.162, 6.486, 0.764], [2.162, 10.809, 0.764], [2.162, 2.162, 0.764], [6.486, 6.486, 0.764], [6.486, 10.809, 0.764], [6.486, 2.162, 0.764], [2.162, 8.647, 2.293], [2.162, 12.971, 2.293], [2.162, 4.324, 2.293], [6.486, 8.647, 2.293], [6.486, 12.971, 2.293], [6.486, 4.324, 2.293], [4.324, 4.324, 3.822], [4.324, 8.647, 3.822], [4.324, 0.0, 3.822], [8.647, 4.324, 3.822], [8.647, 8.647, 3.822], [8.647, 0.0, 3.822], [4.324, 6.486, 5.35], [4.324, 10.809, 5.35], [4.324, 2.162, 5.35], [8.647, 6.486, 5.35], [8.647, 10.809, 5.35], [8.647, 2.162, 5.35], [6.486, 2.158, 6.866], [6.484, 6.483, 6.864], [6.486, 10.808, 6.869], [2.162, 2.158, 6.866], [2.161, 6.484, 6.864], [2.162, 10.808, 6.869], [6.489, 4.322, 8.403], [2.165, 4.322, 8.402], [2.139, -0.001, 8.408], [2.174, 8.641, 8.404], [6.498, 8.64, 8.403], [6.463, 12.971, 8.408], [4.325, 4.323, 9.921], [0.001, 4.323, 9.921], [4.335, 8.634, 9.926], [8.624, -0.004, 9.932], [0.011, 8.634, 9.926], [4.3, 12.968, 9.932], [8.591, 10.796, 11.458], [4.267, 10.796, 11.458], [8.513, 2.169, 11.459], [4.189, 2.169, 11.459], [4.528, 6.473, 11.463], [0.204, 6.473, 11.463], [1.129, 2.495, 13.676], [5.453, 2.495, 13.676], [3.275, 3.776, 13.676], [7.598, 3.775, 13.676], [1.112, 5.09, 13.678], [3.238, 6.388, 13.682], [5.436, 5.09, 13.677], [7.562, 6.388, 13.682], [1.13, 10.277, 13.689], [3.281, 8.998, 13.686], [5.454, 10.277, 13.689], [5.443, 7.693, 13.684], [1.119, 7.693, 13.684], [7.605, 8.999, 13.686], [1.097, 12.868, 13.713], [7.574, 1.186, 13.716], [5.421, 12.868, 13.712], [7.57, 11.586, 13.718], [3.246, 11.586, 13.718], [3.25, 1.186, 13.716], [1.773, 3.792, 15.682], [6.097, 3.792, 15.682], [1.776, 8.982, 15.686], [6.099, 8.982, 15.686], [1.771, 1.202, 15.724], [6.094, 1.202, 15.724], [3.933, 5.084, 15.712], [8.256, 5.084, 15.712], [3.936, 7.688, 15.72], [8.26, 7.687, 15.72], [1.776, 11.576, 15.735], [8.246, 12.875, 15.739], [6.099, 11.576, 15.735], [3.923, 12.875, 15.739], [6.112, 6.386, 15.726], [1.788, 6.386, 15.726], [8.262, 2.498, 15.754], [3.94, 10.28, 15.756], [8.264, 10.28, 15.755], [3.938, 2.498, 15.754], [4.605, 11.582, 17.786], [0.281, 11.582, 17.786], [6.76, 12.877, 17.795], [4.603, 1.196, 17.787], [2.436, 12.877, 17.795], [0.279, 1.196, 17.786], [6.76, 2.501, 17.776], [4.612, 3.798, 17.776], [2.437, 2.501, 17.776], [0.288, 3.798, 17.776], [6.769, 5.08, 17.771], [4.609, 6.383, 17.758], [2.445, 5.08, 17.77], [0.285, 6.383, 17.758], [6.771, 7.69, 17.77], [4.615, 8.976, 17.773], [2.447, 7.69, 17.77], [0.291, 8.976, 17.773], [6.764, 10.273, 17.776], [2.44, 10.273, 17.776], [5.268, 12.878, 19.852], [0.944, 12.878, 19.852], [7.43, 1.202, 19.844], [5.27, 2.493, 19.843], [3.106, 1.202, 19.844], [0.947, 2.492, 19.843], [7.437, 3.79, 19.833], [5.275, 5.089, 19.832], [3.113, 3.79, 19.833], [0.952, 5.089, 19.832], [7.44, 6.381, 19.819], [5.278, 7.679, 19.823], [3.117, 6.381, 19.818], [0.954, 7.679, 19.823], [7.44, 8.983, 19.826], [5.274, 10.279, 19.834], [3.117, 8.983, 19.826], [0.95, 10.279, 19.834], [7.433, 11.575, 19.835], [3.109, 11.575, 19.835], [5.947, 1.199, 21.921], [1.623, 1.199, 21.921], [8.095, 2.496, 21.902], [5.943, 3.786, 21.891], [3.771, 2.496, 21.902], [1.62, 3.786, 21.891], [8.105, 5.083, 21.89], [5.95, 6.386, 21.879], [3.782, 5.083, 21.89], [1.627, 6.386, 21.879], [8.102, 7.68, 21.869], [5.95, 8.977, 21.878], [3.778, 7.68, 21.869], [1.626, 8.977, 21.878], [8.104, 10.283, 21.889], [5.942, 11.581, 21.892], [3.78, 10.283, 21.889], [1.618, 11.581, 21.892], [8.092, 12.872, 21.901], [3.769, 12.872, 21.901]]}, "structure_relaxed_in_r2scan": {"lattice_angstrom": [[8.647, 0.0, 0.0], [0.0, 12.971, 0.0], [1.784, -3.143, 38.127]], "species": ["Cu", "Cu", "Cu", "Cu", "Cu", "Cu", "Cu", "Cu", "Cu", "Cu", "Cu", "Cu", "Cu", "Cu", "Cu", "Cu", "Cu", "Cu", "Cu", "Cu", "Cu", "Cu", "Cu", "Cu", "Cu", "Cu", "Cu", "Cu", "Cu", "Cu", "Cu", "Cu", "Cu", "Cu", "Cu", "Cu", "Cu", "Cu", "Cu", "Cu", "Te", "Te", "Te", "Te", "Te", "Te", "Zn", "Zn", "Zn", "Zn", "Zn", "Zn", "Te", "Te", "Te", "Te", "Te", "Te", "Zn", "Zn", "Zn", "Zn", "Zn", "Zn", "Te", "Te", "Te", "Te", "Te", "Te", "Zn", "Zn", "Zn", "Zn", "Zn", "Zn", "Te", "Te", "Te", "Te", "Te", "Te", "Zn", "Zn", "Zn", "Zn", "Zn", "Zn", "Te", "Te", "Te", "Te", "Te", "Te", "Zn", "Zn", "Zn", "Zn", "Zn", "Zn", "Te", "Te", "Te", "Te", "Te", "Te", "Zn", "Zn", "Zn", "Zn", "Zn", "Zn", "Te", "Te", "Te", "Te", "Te", "Te", "Zn", "Zn", "Zn", "Zn", "Zn", "Zn", "Te", "Te", "Te", "Te", "Te", "Te", "Cu", "Cu", "Cu", "Cu", "Cu", "Cu", "Cu", "Cu", "Cu", "Cu", "Cu", "Cu", "Cu", "Cu", "Cu", "Cu", "Cu", "Cu", "Cu", "Cu", "Cu", "Cu", "Cu", "Cu", "Cu", "Cu", "Cu", "Cu", "Cu", "Cu", "Cu", "Cu", "Cu", "Cu", "Cu", "Cu", "Cu", "Cu", "Cu", "Cu", "Cu", "Cu", "Cu", "Cu", "Cu", "Cu", "Cu", "Cu", "Cu", "Cu", "Cu", "Cu", "Cu", "Cu", "Cu", "Cu", "Cu", "Cu", "Cu", "Cu", "Cu", "Cu", "Cu", "Cu", "Cu", "Cu", "Cu", "Cu", "Cu", "Cu", "Cu", "Cu", "Cu", "Cu", "Cu", "Cu", "Cu", "Cu", "Cu", "Cu", "Cu", "Cu", "Cu", "Cu", "Cu", "Cu", "Cu", "Cu", "Cu", "Cu", "Cu", "Cu", "Cu", "Cu", "Cu", "Cu", "Cu", "Cu", "Cu", "Cu"], "cartesian_positions_angstrom": [[6.991, 12.128, -14.235], [2.667, 12.128, -14.235], [6.985, 4.352, -14.193], [6.988, 9.55, -14.232], [2.662, 4.352, -14.193], [2.664, 9.55, -14.232], [2.654, 1.775, -14.197], [6.978, 1.775, -14.197], [2.66, 6.942, -14.199], [0.5, 8.235, -14.192], [6.984, 6.942, -14.199], [4.827, 0.467, -14.195], [0.503, 0.467, -14.195], [4.824, 8.235, -14.192], [0.501, 10.844, -14.194], [4.825, 10.844, -14.194], [4.81, 3.036, -14.145], [0.486, 3.036, -14.145], [0.496, 5.677, -14.146], [4.82, 5.677, -14.146], [7.661, 8.256, -12.204], [3.333, 0.46, -12.214], [3.337, 8.256, -12.204], [7.657, 0.46, -12.214], [5.449, 4.354, -12.18], [1.153, 12.102, -12.183], [5.477, 12.102, -12.183], [1.126, 4.354, -12.18], [1.154, 9.588, -12.186], [5.478, 9.588, -12.186], [3.308, 3.029, -12.115], [7.632, 3.029, -12.115], [7.635, 10.844, -12.175], [3.311, 10.844, -12.175], [7.624, 5.68, -12.128], [3.3, 5.68, -12.128], [1.162, 6.957, -12.081], [5.485, 6.957, -12.081], [1.162, 1.753, -12.087], [5.486, 1.753, -12.087], [2.005, 8.571, -9.964], [6.328, 8.572, -9.964], [2.033, 0.115, -9.96], [6.356, 0.115, -9.96], [6.757, 4.349, -9.952], [2.433, 4.349, -9.952], [4.178, 8.646, -8.416], [4.204, 0.02, -8.416], [8.502, 8.646, -8.416], [8.528, 0.02, -8.416], [0.255, 4.334, -8.403], [4.578, 4.334, -8.403], [4.336, 2.175, -6.877], [4.333, 6.491, -6.877], [4.297, 10.818, -6.899], [0.012, 2.175, -6.877], [0.009, 6.491, -6.877], [8.62, 10.818, -6.899], [6.486, 10.809, -5.35], [6.486, 2.162, -5.35], [6.486, 6.486, -5.35], [2.162, 10.809, -5.35], [2.162, 2.162, -5.35], [2.162, 6.486, -5.35], [6.486, 12.971, -3.822], [6.486, 4.324, -3.822], [6.486, 8.647, -3.822], [2.162, 12.971, -3.822], [2.162, 4.324, -3.822], [2.162, 8.647, -3.822], [0.0, 8.647, -2.293], [0.0, 0.0, -2.293], [0.0, 4.324, -2.293], [4.324, 8.647, -2.293], [4.324, 0.0, -2.293], [4.324, 4.324, -2.293], [0.0, 10.809, -0.764], [0.0, 2.162, -0.764], [0.0, 6.486, -0.764], [4.324, 10.809, -0.764], [4.324, 2.162, -0.764], [4.324, 6.486, -0.764], [2.162, 6.486, 0.764], [2.162, 10.809, 0.764], [2.162, 2.162, 0.764], [6.486, 6.486, 0.764], [6.486, 10.809, 0.764], [6.486, 2.162, 0.764], [2.162, 8.647, 2.293], [2.162, 12.971, 2.293], [2.162, 4.324, 2.293], [6.486, 8.647, 2.293], [6.486, 12.971, 2.293], [6.486, 4.324, 2.293], [4.324, 4.324, 3.822], [4.324, 8.647, 3.822], [4.324, 0.0, 3.822], [8.647, 4.324, 3.822], [8.647, 8.647, 3.822], [8.647, 0.0, 3.822], [4.324, 6.486, 5.35], [4.324, 10.809, 5.35], [4.324, 2.162, 5.35], [8.647, 6.486, 5.35], [8.647, 10.809, 5.35], [8.647, 2.162, 5.35], [6.487, 2.154, 6.879], [6.484, 6.477, 6.876], [6.487, 10.804, 6.882], [2.164, 2.154, 6.879], [2.16, 6.478, 6.876], [2.163, 10.804, 6.882], [6.49, 4.316, 8.412], [2.166, 4.317, 8.412], [2.159, -0.006, 8.417], [2.17, 8.633, 8.411], [6.493, 8.633, 8.411], [6.482, 12.966, 8.417], [4.326, 4.316, 9.938], [0.003, 4.316, 9.938], [4.33, 8.623, 9.94], [8.649, -0.01, 9.951], [0.006, 8.622, 9.94], [4.325, 12.962, 9.951], [8.576, 10.781, 11.468], [4.252, 10.781, 11.468], [8.482, 2.162, 11.476], [4.159, 2.162, 11.476], [4.581, 6.462, 11.478], [0.257, 6.462, 11.478], [1.127, 2.488, 13.673], [5.451, 2.488, 13.673], [3.269, 3.787, 13.668], [7.593, 3.787, 13.668], [1.115, 5.077, 13.672], [3.237, 6.388, 13.665], [5.439, 5.077, 13.672], [7.56, 6.388, 13.665], [1.131, 10.281, 13.685], [3.277, 8.995, 13.684], [5.454, 10.281, 13.685], [5.444, 7.709, 13.682], [1.12, 7.709, 13.682], [7.601, 8.995, 13.684], [1.095, 12.874, 13.71], [7.569, 1.178, 13.718], [5.418, 12.874, 13.71], [7.563, 11.59, 13.709], [3.24, 11.59, 13.709], [3.245, 1.178, 13.718], [1.774, 3.794, 15.685], [6.098, 3.794, 15.685], [1.774, 8.984, 15.692], [6.098, 8.984, 15.692], [1.769, 1.2, 15.734], [6.093, 1.2, 15.734], [3.931, 5.083, 15.706], [8.254, 5.083, 15.706], [3.932, 7.689, 15.712], [8.256, 7.689, 15.712], [1.776, 11.583, 15.736], [8.244, 12.871, 15.736], [6.1, 11.583, 15.736], [3.92, 12.871, 15.736], [6.11, 6.388, 15.724], [1.786, 6.388, 15.724], [8.259, 2.504, 15.743], [3.939, 10.281, 15.746], [8.263, 10.281, 15.746], [3.935, 2.504, 15.743], [4.602, 11.586, 17.783], [0.279, 11.586, 17.783], [6.757, 12.879, 17.811], [4.595, 1.198, 17.778], [2.433, 12.879, 17.811], [0.272, 1.197, 17.778], [6.759, 2.505, 17.778], [4.609, 3.801, 17.774], [2.436, 2.505, 17.778], [0.285, 3.801, 17.774], [6.768, 5.081, 17.777], [4.606, 6.386, 17.751], [2.444, 5.081, 17.777], [0.282, 6.386, 17.751], [6.767, 7.694, 17.777], [4.61, 8.978, 17.77], [2.443, 7.694, 17.777], [0.286, 8.978, 17.77], [6.763, 10.275, 17.775], [2.439, 10.275, 17.775], [5.264, 12.886, 19.848], [0.941, 12.886, 19.848], [7.431, 1.212, 19.84], [5.267, 2.493, 19.836], [3.108, 1.212, 19.84], [0.943, 2.493, 19.836], [7.441, 3.792, 19.826], [5.274, 5.098, 19.824], [3.117, 3.792, 19.826], [0.95, 5.098, 19.824], [7.442, 6.385, 19.811], [5.274, 7.682, 19.818], [3.118, 6.385, 19.811], [0.95, 7.682, 19.818], [7.442, 8.99, 19.818], [5.272, 10.284, 19.826], [3.119, 8.99, 19.818], [0.948, 10.284, 19.826], [7.437, 11.574, 19.831], [3.113, 11.574, 19.831], [5.94, 1.206, 21.912], [1.617, 1.206, 21.912], [8.096, 2.501, 21.9], [5.942, 3.795, 21.868], [3.772, 2.501, 21.9], [1.618, 3.795, 21.868], [8.101, 5.091, 21.878], [5.948, 6.393, 21.87], [3.778, 5.091, 21.878], [1.624, 6.393, 21.87], [8.101, 7.688, 21.858], [5.947, 8.986, 21.86], [3.777, 7.688, 21.858], [1.623, 8.986, 21.86], [8.102, 10.292, 21.886], [5.938, 11.589, 21.877], [3.778, 10.292, 21.886], [1.614, 11.589, 21.877], [8.089, 12.882, 21.893], [3.765, 12.882, 21.893]]}}, {"contact_face": "(311)", "contact_strains_percent": [3.1, -2.3], "area_angstrom2": 74.8, "formula": "Cu77Te36Zn32", "electron_barrier_eV": 0.99, "hole_barrier_eV": 0.96, "interface_energy_J_per_m2": 1.09, "rough_electron_barriers_at_the_semiconductors_upper_and_lower_faces_from_the_field_in_its_middle_eV": [0.9, 1.09], "k_mesh": [4, 4, 1], "largest_force_eV_per_angstrom": 0.024, "relaxation_settled": true, "thickest_mixed_layer_angstrom": 0.0, "contact_atoms": 77, "contact_atoms_over_3.6_angstrom_from_the_semiconductors": 56, "structure_from_the_learned_potential": {"lattice_angstrom": [[-8.647, 0.0, 0.0], [-4.324, -8.647, 0.0], [4.15, 0.44, 38.961]], "species": ["Cu", "Cu", "Cu", "Cu", "Cu", "Cu", "Cu", "Cu", "Cu", "Cu", "Cu", "Cu", "Cu", "Cu", "Cu", "Cu", "Cu", "Cu", "Cu", "Cu", "Cu", "Cu", "Cu", "Te", "Te", "Te", "Te", "Zn", "Zn", "Zn", "Zn", "Te", "Te", "Te", "Te", "Zn", "Zn", "Zn", "Zn", "Te", "Te", "Te", "Te", "Zn", "Zn", "Zn", "Zn", "Te", "Te", "Te", "Te", "Zn", "Zn", "Zn", "Zn", "Te", "Te", "Te", "Te", "Zn", "Zn", "Zn", "Zn", "Te", "Te", "Te", "Te", "Zn", "Zn", "Zn", "Zn", "Te", "Te", "Te", "Te", "Zn", "Zn", "Zn", "Zn", "Te", "Te", "Te", "Te", "Zn", "Zn", "Zn", "Zn", "Te", "Te", "Te", "Te", "Cu", "Cu", "Cu", "Cu", "Cu", "Cu", "Cu", "Cu", "Cu", "Cu", "Cu", "Cu", "Cu", "Cu", "Cu", "Cu", "Cu", "Cu", "Cu", "Cu", "Cu", "Cu", "Cu", "Cu", "Cu", "Cu", "Cu", "Cu", "Cu", "Cu", "Cu", "Cu", "Cu", "Cu", "Cu", "Cu", "Cu", "Cu", "Cu", "Cu", "Cu", "Cu", "Cu", "Cu", "Cu", "Cu", "Cu", "Cu", "Cu", "Cu", "Cu", "Cu", "Cu", "Cu"], "cartesian_positions_angstrom": [[-4.746, -5.08, -17.422], [-4.776, -2.628, -17.418], [-9.097, -6.327, -17.417], [-4.76, -0.148, -17.404], [-9.094, -3.873, -17.405], [-9.1, -1.382, -17.389], [-4.75, -7.612, -17.392], [-6.712, -6.363, -16.397], [-6.746, -1.377, -16.356], [-6.725, -3.891, -16.35], [-11.039, -7.578, -16.337], [-11.019, -5.08, -16.324], [-2.425, -2.64, -16.326], [-2.383, -0.174, -16.332], [-4.344, -6.312, -15.405], [-8.733, -2.641, -15.352], [-4.411, -1.358, -15.334], [-8.679, -7.58, -15.321], [-8.641, -5.084, -15.262], [-4.432, -3.858, -15.207], [-8.671, -0.133, -15.094], [-6.501, -2.706, -14.212], [-6.32, -5.251, -14.213], [-8.671, -6.436, -13.036], [-4.2, -2.306, -12.997], [-4.365, -6.712, -12.963], [-8.681, -1.87, -12.961], [-6.434, -2.149, -11.518], [-10.829, -6.436, -11.489], [-6.54, -6.49, -11.48], [-2.111, -2.185, -11.35], [-6.489, -4.312, -9.969], [-10.779, -8.631, -9.97], [-6.506, -8.632, -9.909], [-10.8, -4.345, -9.892], [-12.947, -8.643, -8.427], [-4.35, -4.322, -8.4], [-8.614, -4.321, -8.389], [-8.663, -8.645, -8.383], [-4.323, -6.489, -6.889], [-8.645, -6.483, -6.875], [-8.644, -2.152, -6.888], [-4.328, -2.163, -6.879], [-6.486, -2.162, -5.35], [-2.162, -2.162, -5.35], [-6.486, -6.486, -5.35], [-10.809, -6.486, -5.35], [-6.486, 0.0, -3.822], [-2.162, 0.0, -3.822], [-6.486, -4.324, -3.822], [-10.809, -4.324, -3.822], [-4.324, -4.324, -2.293], [-8.647, -4.324, -2.293], [0.0, 0.0, -2.293], [-4.324, 0.0, -2.293], [-4.324, -2.162, -0.764], [-8.647, -2.162, -0.764], [-4.324, -6.486, -0.764], [-8.647, -6.486, -0.764], [-10.809, -6.486, 0.764], [-6.486, -6.486, 0.764], [-6.486, -2.162, 0.764], [-2.162, -2.162, 0.764], [-10.809, -4.324, 2.293], [-6.486, -4.324, 2.293], [-6.486, 0.0, 2.293], [-2.162, 0.0, 2.293], [-8.647, -8.647, 3.822], [-4.324, -8.647, 3.822], [-4.324, -4.324, 3.822], [-8.647, -4.324, 3.822], [-8.647, -6.486, 5.35], [-4.324, -6.486, 5.35], [-4.324, -2.162, 5.35], [-8.647, -2.162, 5.35], [-2.161, -2.166, 6.855], [-6.486, -2.166, 6.867], [-10.81, -6.486, 6.866], [-6.486, -6.49, 6.866], [-2.164, -0.014, 8.399], [-10.809, -4.317, 8.401], [-6.486, -4.329, 8.411], [-10.812, -8.65, 8.41], [-8.644, -8.639, 9.91], [-4.318, -4.343, 9.913], [-4.332, -8.637, 9.918], [-8.653, -4.344, 9.92], [-8.647, -2.167, 11.441], [-4.338, -6.488, 11.465], [-8.667, -6.498, 11.47], [-4.378, -2.167, 11.519], [-10.832, -7.022, 12.923], [-6.505, -6.0, 12.921], [-6.5, -0.967, 12.947], [-2.168, -2.185, 12.954], [-6.495, -3.415, 12.953], [-4.15, -0.961, 14.032], [-8.52, -7.131, 14.04], [-4.196, -5.902, 14.042], [-8.508, -2.194, 14.047], [-12.752, -8.357, 14.033], [-8.428, -4.678, 14.032], [-4.144, -3.424, 14.032], [-10.452, -8.358, 15.045], [-1.809, -3.441, 15.071], [-6.128, -4.672, 15.047], [-1.811, -0.946, 15.073], [-6.156, -7.166, 15.093], [-10.479, -5.867, 15.1], [-6.15, -2.191, 15.123], [-8.105, -8.373, 16.142], [-3.78, -4.657, 16.141], [-8.11, -3.435, 16.168], [-8.109, -0.952, 16.168], [-3.782, -7.128, 16.173], [-3.764, -2.191, 16.169], [-8.105, -5.905, 16.176], [-5.745, -8.369, 17.246], [-10.072, -7.137, 17.236], [-5.751, -5.892, 17.228], [-1.419, -2.192, 17.242], [-5.743, -0.952, 17.239], [-10.068, -4.663, 17.254], [-5.746, -3.43, 17.24], [-3.378, -0.956, 18.31], [-12.024, -8.37, 18.318], [-7.706, -7.135, 18.318], [-3.386, -3.426, 18.306], [-7.704, -2.194, 18.317], [-3.383, -5.896, 18.309], [-7.704, -4.666, 18.324], [-5.336, -2.19, 19.403], [-1.01, -0.951, 19.398], [-9.658, -8.374, 19.392], [-5.344, -4.66, 19.388], [-9.668, -3.425, 19.395], [-5.338, -7.128, 19.391], [-9.655, -5.906, 19.412], [-7.299, -3.423, 20.468], [-2.984, -2.194, 20.468], [-7.299, -0.961, 20.476], [-7.298, -5.899, 20.486], [-2.981, -4.662, 20.446], [-7.296, -8.372, 20.458], [-11.621, -7.138, 20.459]]}, "structure_relaxed_in_r2scan": {"lattice_angstrom": [[-8.647, 0.0, 0.0], [-4.324, -8.647, 0.0], [4.161, 0.434, 38.939]], "species": ["Cu", "Cu", "Cu", "Cu", "Cu", "Cu", "Cu", "Cu", "Cu", "Cu", "Cu", "Cu", "Cu", "Cu", "Cu", "Cu", "Cu", "Cu", "Cu", "Cu", "Cu", "Cu", "Cu", "Te", "Te", "Te", "Te", "Zn", "Zn", "Zn", "Zn", "Te", "Te", "Te", "Te", "Zn", "Zn", "Zn", "Zn", "Te", "Te", "Te", "Te", "Zn", "Zn", "Zn", "Zn", "Te", "Te", "Te", "Te", "Zn", "Zn", "Zn", "Zn", "Te", "Te", "Te", "Te", "Zn", "Zn", "Zn", "Zn", "Te", "Te", "Te", "Te", "Zn", "Zn", "Zn", "Zn", "Te", "Te", "Te", "Te", "Zn", "Zn", "Zn", "Zn", "Te", "Te", "Te", "Te", "Zn", "Zn", "Zn", "Zn", "Te", "Te", "Te", "Te", "Cu", "Cu", "Cu", "Cu", "Cu", "Cu", "Cu", "Cu", "Cu", "Cu", "Cu", "Cu", "Cu", "Cu", "Cu", "Cu", "Cu", "Cu", "Cu", "Cu", "Cu", "Cu", "Cu", "Cu", "Cu", "Cu", "Cu", "Cu", "Cu", "Cu", "Cu", "Cu", "Cu", "Cu", "Cu", "Cu", "Cu", "Cu", "Cu", "Cu", "Cu", "Cu", "Cu", "Cu", "Cu", "Cu", "Cu", "Cu", "Cu", "Cu", "Cu", "Cu", "Cu", "Cu"], "cartesian_positions_angstrom": [[-4.76, -5.085, -17.423], [-4.787, -2.632, -17.41], [-9.112, -6.326, -17.404], [-4.779, -0.148, -17.407], [-9.108, -3.875, -17.404], [-9.117, -1.383, -17.385], [-4.769, -7.613, -17.395], [-6.73, -6.369, -16.385], [-6.755, -1.382, -16.336], [-6.721, -3.891, -16.339], [-11.053, -7.582, -16.328], [-11.02, -5.083, -16.294], [-2.44, -2.646, -16.312], [-2.401, -0.178, -16.319], [-4.359, -6.316, -15.408], [-8.742, -2.643, -15.353], [-4.428, -1.364, -15.332], [-8.7, -7.589, -15.319], [-8.635, -5.078, -15.248], [-4.411, -3.874, -15.202], [-8.694, -0.132, -15.122], [-6.493, -2.723, -14.197], [-6.314, -5.245, -14.212], [-8.666, -6.454, -13.052], [-4.186, -2.314, -13.014], [-4.364, -6.714, -12.976], [-8.672, -1.865, -12.98], [-6.42, -2.147, -11.541], [-10.823, -6.427, -11.514], [-6.536, -6.501, -11.5], [-2.096, -2.19, -11.36], [-6.49, -4.314, -9.977], [-10.778, -8.635, -9.979], [-6.506, -8.634, -9.91], [-10.799, -4.347, -9.893], [-12.944, -8.646, -8.443], [-4.354, -4.325, -8.413], [-8.611, -4.324, -8.399], [-8.666, -8.649, -8.395], [-4.322, -6.491, -6.886], [-8.644, -6.484, -6.87], [-8.643, -2.152, -6.884], [-4.328, -2.167, -6.875], [-6.486, -2.162, -5.35], [-2.162, -2.162, -5.35], [-6.486, -6.486, -5.35], [-10.809, -6.486, -5.35], [-6.486, 0.0, -3.822], [-2.162, 0.0, -3.822], [-6.486, -4.324, -3.822], [-10.809, -4.324, -3.822], [-4.324, -4.324, -2.293], [-8.647, -4.324, -2.293], [0.0, 0.0, -2.293], [-4.324, 0.0, -2.293], [-4.324, -2.162, -0.764], [-8.647, -2.162, -0.764], [-4.324, -6.486, -0.764], [-8.647, -6.486, -0.764], [-10.809, -6.486, 0.764], [-6.486, -6.486, 0.764], [-6.486, -2.162, 0.764], [-2.162, -2.162, 0.764], [-10.809, -4.324, 2.293], [-6.486, -4.324, 2.293], [-6.486, 0.0, 2.293], [-2.162, 0.0, 2.293], [-8.647, -8.647, 3.822], [-4.324, -8.647, 3.822], [-4.324, -4.324, 3.822], [-8.647, -4.324, 3.822], [-8.647, -6.486, 5.35], [-4.324, -6.486, 5.35], [-4.324, -2.162, 5.35], [-8.647, -2.162, 5.35], [-2.162, -2.165, 6.866], [-6.486, -2.164, 6.878], [-10.81, -6.487, 6.876], [-6.486, -6.488, 6.876], [-2.162, -0.012, 8.404], [-10.809, -4.317, 8.406], [-6.486, -4.328, 8.414], [-10.81, -8.648, 8.413], [-8.636, -8.637, 9.932], [-4.314, -4.338, 9.933], [-4.33, -8.629, 9.934], [-8.653, -4.345, 9.935], [-8.658, -2.165, 11.46], [-4.347, -6.484, 11.482], [-8.677, -6.491, 11.492], [-4.388, -2.162, 11.539], [-10.842, -7.042, 12.917], [-6.514, -5.978, 12.915], [-6.512, -0.958, 12.954], [-2.178, -2.19, 12.946], [-6.513, -3.415, 12.954], [-4.157, -0.957, 14.034], [-8.514, -7.135, 14.045], [-4.193, -5.903, 14.049], [-8.51, -2.194, 14.056], [-12.76, -8.362, 14.04], [-8.442, -4.68, 14.035], [-4.155, -3.427, 14.025], [-10.456, -8.359, 15.051], [-1.811, -3.443, 15.068], [-6.135, -4.673, 15.049], [-1.816, -0.944, 15.071], [-6.153, -7.172, 15.083], [-10.474, -5.862, 15.088], [-6.145, -2.191, 15.118], [-8.102, -8.374, 16.153], [-3.779, -4.653, 16.143], [-8.104, -3.437, 16.174], [-8.109, -0.951, 16.176], [-3.78, -7.127, 16.175], [-3.765, -2.191, 16.167], [-8.101, -5.904, 16.178], [-5.742, -8.367, 17.243], [-10.065, -7.137, 17.236], [-5.746, -5.89, 17.23], [-1.416, -2.191, 17.245], [-5.738, -0.956, 17.242], [-10.065, -4.664, 17.252], [-5.737, -3.429, 17.238], [-3.372, -0.958, 18.306], [-12.017, -8.372, 18.312], [-7.702, -7.139, 18.319], [-3.384, -3.43, 18.303], [-7.702, -2.198, 18.317], [-3.384, -5.894, 18.297], [-7.697, -4.669, 18.321], [-5.335, -2.196, 19.398], [-1.012, -0.957, 19.386], [-9.657, -8.381, 19.38], [-5.344, -4.664, 19.387], [-9.665, -3.431, 19.386], [-5.336, -7.133, 19.378], [-9.659, -5.911, 19.393], [-7.306, -3.432, 20.463], [-2.98, -2.203, 20.451], [-7.302, -0.967, 20.461], [-7.298, -5.906, 20.471], [-2.984, -4.668, 20.437], [-7.303, -8.382, 20.452], [-11.621, -7.142, 20.44]]}}, {"contact_face": "(100)", "contact_strains_percent": [6.0, 6.0], "area_angstrom2": 93.5, "formula": "Cu106Te40Zn35", "electron_barrier_eV": 0.98, "hole_barrier_eV": 0.98, "interface_energy_J_per_m2": 1.1, "k_mesh": [4, 4, 1], "largest_force_eV_per_angstrom": 0.03, "relaxation_settled": true, "thickest_mixed_layer_angstrom": 0.0, "contact_atoms": 106, "contact_atoms_over_3.6_angstrom_from_the_semiconductors": 76, "structure_from_the_learned_potential": {"lattice_angstrom": [[4.324, 8.647, 0.0], [-8.647, 4.324, 0.0], [-0.076, 1.174, 37.1]], "species": ["Cu", "Cu", "Cu", "Cu", "Cu", "Cu", "Cu", "Cu", "Cu", "Cu", "Cu", "Cu", "Cu", "Cu", "Cu", "Cu", "Cu", "Cu", "Cu", "Cu", "Cu", "Cu", "Cu", "Cu", "Cu", "Cu", "Cu", "Cu", "Cu", "Cu", "Cu", "Cu", "Cu", "Cu", "Cu", "Cu", "Cu", "Cu", "Cu", "Cu", "Te", "Te", "Te", "Te", "Te", "Zn", "Zn", "Zn", "Zn", "Zn", "Te", "Te", "Te", "Te", "Te", "Zn", "Zn", "Zn", "Zn", "Zn", "Te", "Te", "Te", "Te", "Te", "Zn", "Zn", "Zn", "Zn", "Zn", "Te", "Te", "Te", "Te", "Te", "Zn", "Zn", "Zn", "Zn", "Zn", "Te", "Te", "Te", "Te", "Te", "Zn", "Zn", "Zn", "Zn", "Zn", "Te", "Te", "Te", "Te", "Te", "Zn", "Zn", "Zn", "Zn", "Zn", "Te", "Te", "Te", "Te", "Te", "Zn", "Zn", "Zn", "Zn", "Zn", "Te", "Te", "Te", "Te", "Te", "Cu", "Cu", "Cu", "Cu", "Cu", "Cu", "Cu", "Cu", "Cu", "Cu", "Cu", "Cu", "Cu", "Cu", "Cu", "Cu", "Cu", "Cu", "Cu", "Cu", "Cu", "Cu", "Cu", "Cu", "Cu", "Cu", "Cu", "Cu", "Cu", "Cu", "Cu", "Cu", "Cu", "Cu", "Cu", "Cu", "Cu", "Cu", "Cu", "Cu", "Cu", "Cu", "Cu", "Cu", "Cu", "Cu", "Cu", "Cu", "Cu", "Cu", "Cu", "Cu", "Cu", "Cu", "Cu", "Cu", "Cu", "Cu", "Cu", "Cu", "Cu", "Cu", "Cu", "Cu", "Cu", "Cu"], "cartesian_positions_angstrom": [[-2.87, 1.831, -15.396], [-0.581, 3.127, -15.387], [-4.511, 10.053, -15.36], [-3.222, 7.759, -15.372], [-5.558, 6.404, -15.368], [-0.862, 9.137, -15.374], [0.471, 6.804, -15.364], [-2.148, 11.438, -15.353], [-4.212, 4.124, -15.361], [1.794, 4.42, -15.357], [2.808, 8.121, -15.344], [-7.832, 5.09, -15.345], [-1.939, 5.43, -15.354], [-0.08, 4.944, -13.802], [-1.407, 7.275, -13.803], [2.32, 6.267, -13.79], [0.968, 8.696, -13.775], [-2.678, 9.608, -13.754], [-7.387, 6.935, -13.748], [-1.043, 1.33, -13.76], [-3.966, 11.891, -13.737], [-5.028, 8.182, -13.719], [-2.421, 3.607, -13.708], [-3.776, 5.95, -13.67], [-5.998, 4.581, -13.66], [-0.328, 10.951, -13.659], [0.436, 6.794, -12.283], [1.741, 4.486, -12.223], [2.822, 8.098, -12.241], [-0.818, 9.061, -12.17], [-7.923, 5.138, -12.155], [-4.52, 10.066, -12.172], [-1.852, 5.541, -12.136], [-0.54, 3.143, -12.132], [-3.201, 7.74, -12.097], [-4.185, 4.126, -11.994], [-2.183, 11.28, -11.953], [-5.648, 6.46, -11.942], [-2.79, 1.786, -11.953], [2.227, 6.351, -10.638], [-2.113, 4.053, -10.072], [-6.42, 4.462, -10.09], [-2.258, 8.975, -10.007], [2.118, 8.766, -9.848], [-6.455, 8.305, -9.774], [-4.273, 4.31, -8.472], [-8.591, 4.366, -8.441], [-0.129, 8.644, -8.42], [-0.029, 4.284, -8.376], [-4.29, 8.68, -8.323], [-0.014, 10.822, -6.897], [-4.288, 6.457, -6.898], [-4.317, 10.866, -6.882], [-0.001, 2.141, -6.847], [-0.024, 6.477, -6.914], [2.162, 6.486, -5.35], [-2.162, 2.162, -5.35], [-2.162, 6.486, -5.35], [-2.162, 10.809, -5.35], [-6.486, 6.486, -5.35], [2.162, 8.647, -3.822], [-2.162, 4.324, -3.822], [-2.162, 8.647, -3.822], [-6.486, 4.324, -3.822], [-6.486, 8.647, -3.822], [-4.324, 8.647, -2.293], [0.0, 0.0, -2.293], [0.0, 4.324, -2.293], [0.0, 8.647, -2.293], [-4.324, 4.324, -2.293], [-4.324, 10.809, -0.764], [0.0, 2.162, -0.764], [0.0, 6.486, -0.764], [0.0, 10.809, -0.764], [-4.324, 6.486, -0.764], [-2.162, 6.486, 0.764], [-2.162, 10.809, 0.764], [-6.486, 6.486, 0.764], [2.162, 6.486, 0.764], [-2.162, 2.162, 0.764], [-2.162, 8.647, 2.293], [-6.486, 4.324, 2.293], [-6.486, 8.647, 2.293], [2.162, 8.647, 2.293], [-2.162, 4.324, 2.293], [0.0, 4.324, 3.822], [0.0, 8.647, 3.822], [-4.324, 4.324, 3.822], [-4.324, 8.647, 3.822], [-8.647, 4.324, 3.822], [0.0, 6.486, 5.35], [0.0, 10.809, 5.35], [-4.324, 6.486, 5.35], [-4.324, 10.809, 5.35], [0.0, 2.162, 5.35], [-6.48, 6.452, 6.865], [2.164, 6.528, 6.872], [-2.156, 2.184, 6.857], [-2.169, 6.46, 6.887], [-2.169, 10.803, 6.864], [-6.468, 8.648, 8.34], [-2.219, 8.646, 8.396], [2.187, 8.706, 8.42], [-6.502, 4.296, 8.424], [-2.156, 4.291, 8.45], [-0.04, 8.679, 9.841], [0.057, 4.294, 9.889], [-4.329, 4.183, 9.956], [-4.378, 8.703, 9.945], [0.007, 0.054, 9.995], [0.341, 6.515, 11.287], [-4.444, 6.44, 11.363], [-0.335, 10.702, 11.535], [0.273, 2.212, 11.589], [-4.463, 10.869, 11.6], [-2.029, 6.558, 12.155], [-6.112, 5.87, 13.468], [-2.628, 10.794, 13.465], [2.191, 7.331, 13.458], [-8.45, 4.464, 13.513], [0.917, 9.776, 13.617], [1.179, 3.798, 13.647], [-1.217, 2.483, 13.654], [-4.736, 3.521, 13.685], [-5.14, 9.377, 13.67], [-1.417, 8.459, 13.683], [-0.164, 6.075, 13.737], [-3.777, 7.156, 13.754], [-2.475, 4.768, 13.796], [-6.625, 4.001, 15.175], [-4.577, 11.3, 15.174], [2.702, 9.201, 15.188], [0.718, 1.914, 15.223], [0.465, 7.951, 15.234], [-3.244, 9.013, 15.249], [1.712, 5.596, 15.263], [-5.656, 7.617, 15.277], [-0.955, 10.298, 15.266], [-4.37, 5.303, 15.293], [-1.946, 6.656, 15.303], [-2.95, 2.925, 15.32], [-0.623, 4.256, 15.317], [-3.795, 7.154, 16.861], [-1.104, 2.393, 16.869], [-5.09, 9.476, 16.867], [-2.784, 10.818, 16.868], [-8.444, 4.435, 16.872], [-0.101, 6.135, 16.873], [-4.808, 3.459, 16.891], [-1.406, 8.469, 16.88], [-2.477, 4.808, 16.879], [2.246, 7.421, 16.885], [0.893, 9.749, 16.893], [1.192, 3.763, 16.903], [-6.153, 5.787, 16.906], [2.717, 9.251, 18.521], [-2.932, 2.956, 18.476], [-0.946, 10.272, 18.506], [-6.621, 3.954, 18.512], [0.69, 1.94, 18.521], [-0.638, 4.291, 18.48], [-1.946, 6.643, 18.476], [-4.291, 5.309, 18.473], [-5.617, 7.633, 18.487], [1.703, 5.612, 18.507], [0.403, 7.94, 18.517], [-3.261, 8.962, 18.488], [-4.601, 11.265, 18.528], [-1.112, 2.458, 20.122], [-2.466, 4.812, 20.078], [-4.761, 3.474, 20.088], [-6.105, 5.786, 20.098], [1.186, 3.783, 20.118], [-0.134, 6.129, 20.134], [-1.444, 8.442, 20.134], [-3.792, 7.125, 20.096], [-5.114, 9.422, 20.116], [2.22, 7.436, 20.152], [0.892, 9.79, 20.121], [-2.766, 10.772, 20.127], [-8.424, 4.437, 20.154]]}, "structure_relaxed_in_r2scan": {"lattice_angstrom": [[4.324, 8.647, 0.0], [-8.647, 4.324, 0.0], [-0.079, 1.186, 37.074]], "species": ["Cu", "Cu", "Cu", "Cu", "Cu", "Cu", "Cu", "Cu", "Cu", "Cu", "Cu", "Cu", "Cu", "Cu", "Cu", "Cu", "Cu", "Cu", "Cu", "Cu", "Cu", "Cu", "Cu", "Cu", "Cu", "Cu", "Cu", "Cu", "Cu", "Cu", "Cu", "Cu", "Cu", "Cu", "Cu", "Cu", "Cu", "Cu", "Cu", "Cu", "Te", "Te", "Te", "Te", "Te", "Zn", "Zn", "Zn", "Zn", "Zn", "Te", "Te", "Te", "Te", "Te", "Zn", "Zn", "Zn", "Zn", "Zn", "Te", "Te", "Te", "Te", "Te", "Zn", "Zn", "Zn", "Zn", "Zn", "Te", "Te", "Te", "Te", "Te", "Zn", "Zn", "Zn", "Zn", "Zn", "Te", "Te", "Te", "Te", "Te", "Zn", "Zn", "Zn", "Zn", "Zn", "Te", "Te", "Te", "Te", "Te", "Zn", "Zn", "Zn", "Zn", "Zn", "Te", "Te", "Te", "Te", "Te", "Zn", "Zn", "Zn", "Zn", "Zn", "Te", "Te", "Te", "Te", "Te", "Cu", "Cu", "Cu", "Cu", "Cu", "Cu", "Cu", "Cu", "Cu", "Cu", "Cu", "Cu", "Cu", "Cu", "Cu", "Cu", "Cu", "Cu", "Cu", "Cu", "Cu", "Cu", "Cu", "Cu", "Cu", "Cu", "Cu", "Cu", "Cu", "Cu", "Cu", "Cu", "Cu", "Cu", "Cu", "Cu", "Cu", "Cu", "Cu", "Cu", "Cu", "Cu", "Cu", "Cu", "Cu", "Cu", "Cu", "Cu", "Cu", "Cu", "Cu", "Cu", "Cu", "Cu", "Cu", "Cu", "Cu", "Cu", "Cu", "Cu", "Cu", "Cu", "Cu", "Cu", "Cu", "Cu"], "cartesian_positions_angstrom": [[-2.871, 1.833, -15.38], [-0.585, 3.125, -15.378], [-4.505, 10.039, -15.334], [-3.215, 7.751, -15.359], [-5.557, 6.39, -15.35], [-0.86, 9.136, -15.352], [0.474, 6.8, -15.342], [-2.141, 11.431, -15.337], [-4.208, 4.124, -15.336], [1.798, 4.407, -15.337], [2.805, 8.12, -15.324], [-7.829, 5.082, -15.325], [-1.942, 5.422, -15.335], [-0.081, 4.931, -13.799], [-1.407, 7.27, -13.8], [2.323, 6.259, -13.791], [0.966, 8.705, -13.769], [-2.671, 9.6, -13.746], [-7.39, 6.922, -13.749], [-1.047, 1.342, -13.76], [-3.956, 11.882, -13.736], [-5.014, 8.17, -13.717], [-2.419, 3.606, -13.688], [-3.78, 5.943, -13.659], [-5.996, 4.572, -13.652], [-0.324, 10.952, -13.647], [0.437, 6.79, -12.312], [1.758, 4.467, -12.236], [2.824, 8.104, -12.264], [-0.816, 9.048, -12.166], [-7.936, 5.118, -12.166], [-4.518, 10.063, -12.194], [-1.844, 5.546, -12.132], [-0.513, 3.142, -12.123], [-3.196, 7.734, -12.092], [-4.193, 4.116, -11.988], [-2.188, 11.278, -11.952], [-5.646, 6.467, -11.954], [-2.79, 1.787, -11.942], [2.233, 6.354, -10.692], [-2.121, 4.04, -10.098], [-6.4, 4.489, -10.13], [-2.269, 8.981, -10.018], [2.111, 8.739, -9.858], [-6.47, 8.348, -9.772], [-4.27, 4.31, -8.474], [-8.582, 4.374, -8.469], [-0.146, 8.634, -8.434], [-0.044, 4.298, -8.386], [-4.298, 8.686, -8.329], [-0.013, 10.814, -6.9], [-4.294, 6.461, -6.895], [-4.313, 10.871, -6.879], [-0.001, 2.15, -6.851], [-0.03, 6.481, -6.899], [2.162, 6.486, -5.35], [-2.162, 2.162, -5.35], [-2.162, 6.486, -5.35], [-2.162, 10.809, -5.35], [-6.486, 6.486, -5.35], [2.162, 8.647, -3.822], [-2.162, 4.324, -3.822], [-2.162, 8.647, -3.822], [-6.486, 4.324, -3.822], [-6.486, 8.647, -3.822], [-4.324, 8.647, -2.293], [0.0, 0.0, -2.293], [0.0, 4.324, -2.293], [0.0, 8.647, -2.293], [-4.324, 4.324, -2.293], [-4.324, 10.809, -0.764], [0.0, 2.162, -0.764], [0.0, 6.486, -0.764], [0.0, 10.809, -0.764], [-4.324, 6.486, -0.764], [-2.162, 6.486, 0.764], [-2.162, 10.809, 0.764], [-6.486, 6.486, 0.764], [2.162, 6.486, 0.764], [-2.162, 2.162, 0.764], [-2.162, 8.647, 2.293], [-6.486, 4.324, 2.293], [-6.486, 8.647, 2.293], [2.162, 8.647, 2.293], [-2.162, 4.324, 2.293], [0.0, 4.324, 3.822], [0.0, 8.647, 3.822], [-4.324, 4.324, 3.822], [-4.324, 8.647, 3.822], [-8.647, 4.324, 3.822], [0.0, 6.486, 5.35], [0.0, 10.809, 5.35], [-4.324, 6.486, 5.35], [-4.324, 10.809, 5.35], [0.0, 2.162, 5.35], [-6.478, 6.45, 6.876], [2.164, 6.519, 6.882], [-2.155, 2.172, 6.862], [-2.17, 6.464, 6.897], [-2.17, 10.806, 6.874], [-6.465, 8.641, 8.352], [-2.225, 8.65, 8.403], [2.188, 8.695, 8.422], [-6.493, 4.297, 8.435], [-2.156, 4.283, 8.439], [-0.04, 8.666, 9.849], [0.047, 4.271, 9.898], [-4.313, 4.164, 9.97], [-4.38, 8.706, 9.985], [0.009, 0.05, 10.007], [0.299, 6.492, 11.284], [-4.416, 6.427, 11.381], [-0.334, 10.685, 11.547], [0.285, 2.201, 11.621], [-4.483, 10.886, 11.647], [-2.031, 6.571, 12.215], [-6.111, 5.87, 13.466], [-2.617, 10.796, 13.462], [2.182, 7.329, 13.463], [-8.434, 4.461, 13.512], [0.927, 9.784, 13.612], [1.181, 3.81, 13.649], [-1.222, 2.494, 13.654], [-4.726, 3.514, 13.691], [-5.132, 9.362, 13.681], [-1.414, 8.468, 13.704], [-0.15, 6.096, 13.751], [-3.795, 7.154, 13.783], [-2.473, 4.773, 13.836], [-6.625, 4.001, 15.167], [-4.573, 11.299, 15.165], [2.711, 9.195, 15.179], [0.717, 1.914, 15.215], [0.475, 7.964, 15.229], [-3.238, 9.025, 15.246], [1.718, 5.597, 15.274], [-5.674, 7.617, 15.285], [-0.95, 10.303, 15.268], [-4.386, 5.3, 15.293], [-1.941, 6.67, 15.307], [-2.945, 2.921, 15.327], [-0.61, 4.259, 15.313], [-3.797, 7.16, 16.842], [-1.097, 2.389, 16.855], [-5.085, 9.481, 16.854], [-2.784, 10.823, 16.85], [-8.444, 4.433, 16.856], [-0.099, 6.146, 16.861], [-4.808, 3.46, 16.883], [-1.401, 8.479, 16.87], [-2.476, 4.816, 16.852], [2.251, 7.423, 16.872], [0.9, 9.751, 16.882], [1.185, 3.76, 16.898], [-6.165, 5.785, 16.886], [2.72, 9.251, 18.506], [-2.93, 2.961, 18.455], [-0.942, 10.28, 18.494], [-6.625, 3.957, 18.493], [0.688, 1.934, 18.513], [-0.643, 4.299, 18.455], [-1.949, 6.65, 18.457], [-4.296, 5.316, 18.445], [-5.622, 7.635, 18.465], [1.706, 5.614, 18.493], [0.411, 7.946, 18.499], [-3.259, 8.967, 18.464], [-4.6, 11.27, 18.515], [-1.114, 2.465, 20.116], [-2.476, 4.821, 20.068], [-4.761, 3.487, 20.088], [-6.102, 5.787, 20.09], [1.182, 3.785, 20.116], [-0.135, 6.136, 20.132], [-1.443, 8.448, 20.134], [-3.795, 7.133, 20.089], [-5.11, 9.42, 20.113], [2.224, 7.438, 20.156], [0.891, 9.8, 20.119], [-2.763, 10.776, 20.116], [-8.424, 4.437, 20.163]]}}], "notes_on_the_results": {"notes": ["in cells 1, 2 and 3 the two interfaces together are rich in the semiconductor's anions, as the search could choose among a face's endings and add atoms; a real contact with fewer to draw on could have another barrier", "the search could add or remove atoms at the chemical potentials given, as if from a reservoir, and the interface energy includes what that gained; had the two crystals been their only source, with pure elements left over, the same cells would give 1.30 J/m², or less if those elements reacted in turn", "the calculated gap is 0.2 to 0.4 eV narrower than the measured one"]}, "run_times": ["structure search with the learned potential PET-MAD, 8 runs (145 to 255 atoms): 725 to 1,597 s each on 16 vCPUs (AMD EPYC).", "r²SCAN relaxation in our DFT code (230 atoms): 381 s on 60 vCPUs (AMD EPYC).", "r²SCAN single point in our DFT code (230 atoms): 2,515 s on 60 vCPUs (AMD EPYC).", "r²SCAN relaxation in our DFT code, 2 runs (145 to 181 atoms): 194 to 377 s each on 16 vCPUs (AMD EPYC).", "r²SCAN single point in our DFT code, 2 runs (145 to 181 atoms): 287 s each on 60 vCPUs (AMD EPYC)."]}